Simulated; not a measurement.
{"formula": "La6Zn5Ga", "space_group": "Cmmm", "property": "Bader charges", "method": {"name": "r²SCAN, with Bader's analysis of the density", "program": "our DFT code", "known_error": "In our tests on over 100 crystals, our DFT code's and VASP's mean charges of an element differed by 0.01 e in the median, and by about 0.3 e at most, in perchlorates, where our DFT code's match a calculation with all the electrons."}, "notes": ["Sites are numbered by element in the order of the structure's list, and are given only where an element's atoms differ by 0.05 e or more.", "A Bader charge is not an oxidation state: in a salt it's usually smaller, and in an alloy it also counts how the atoms share the space.", "Our own script averages the atoms' charges, and gives any maximum of the density on a bond between two like atoms of a non-metal or metalloid to those atoms.", "Electrons between the atoms, as in an electride, count as an atom's unless the density has a maximum there."], "values": {"mean_charges_e": {"La": 1.13, "Zn": -1.08, "Ga": -1.39}, "charges_of_unlike_sites_e": {"Zn1": -1.05, "Zn2": -1.1, "Zn3": -1.07}, "mean_basin_volumes_Å3": {"La": 25.6, "Zn": 27.0, "Ga": 29.7}}, "structure": {"cell": {"a": 5.313, "b": 15.937, "c": 7.522}, "sites": [["La", "4k", 0, 0, 0.2542], ["La", "8n", 0, 0.3341, 0.2519], ["Zn", "2b", 0.5, 0, 0], ["Zn", "4i", 0, 0.1672, 0], ["Zn", "4j", 0, 0.1698, 0.5], ["Ga", "2c", 0.5, 0, 0.5]], "relaxed_in": "r²SCAN", "starting_structure": "a calculated one from the Alexandria database"}, "ground_state": {"method": "r²SCAN", "program": "our DFT code", "energy_above_hull_meV_per_atom": 13, "magnetic_order": "none"}, "run_times": {"this_property": ["Our DFT code, r²SCAN single point with Bader charges (12 atoms, 320 k-points): 23 s on 16 vCPUs (AMD EPYC)."]}}